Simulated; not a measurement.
{"formula": "CaAl2Ge2O8", "space_group": "P-3", "property": "band gap", "method": {"name": "HSE06, without phonons or spin–orbit coupling, but for the values that name the coupling", "program": "dft"}, "notes": ["HSE06's band edges were sought on its k-mesh, at points where the ground state's bands lie at or near their edges, and where its own levels pointed to a narrower gap. So a place that symmetry doesn't fix is usually taken from those bands, and is only rough.", "Coordinates of k are in the reciprocal axes of the conventional cell."], "structure": {"cell": {"a": 5.232, "c": 7.496}, "sites": [["Ca", "1a", 0, 0, 0], ["Al", "2d", "1/3", "2/3", 0.2737], ["Ge", "2d", "1/3", "2/3", 0.727], ["O", "2d", "1/3", "2/3", 0.5005], ["O", "6g", 0.0009, 0.3747, 0.8121]], "relaxed_in": "r²SCAN", "starting_structure": "a calculated one, made by putting other elements into a structure from the Materials Project or the Crystallography Open Database and relaxing it with the learned potential PET-OMat"}, "values": {"band_gap_eV": 5.67, "gap_type": "indirect", "valence_top_at": "near k = (0.67, −0.33, 0.47)", "conduction_bottom_at": "Γ", "least_direct_gap_eV": 5.78, "least_direct_gap_at": "Γ", "band_gap_with_spin_orbit_eV": 5.67}, "ground_state": {"method": "r²SCAN", "program": "dft", "energy_above_hull_meV_per_atom": 42, "band_gap_eV": 4.5, "magnetic_order": "none"}, "notes_on_the_results": {"notes": ["Spin–orbit coupling doesn't change the gap in r²SCAN on this structure, and so is taken not to change HSE06's."], "on_the_method": {"known_error": "In our tests on crystals other than halides to which it gave 4 to 6 eV, HSE06 missed 14 measured band gaps by 0.4 eV on average, nearly always too narrow, and 28 edges of absorption by as much, either way."}}, "run_times": {"this_property": ["HSE06 single point with band energies (13 atoms, 24 k-points, bands at 1 k-point): 14 s on 16 vCPUs (AMD EPYC).", "r²SCAN+SOC single point with band energies (13 atoms, 48 k-points, with a search for the band edges over many further k-points): 11 s on 16 vCPUs (AMD EPYC).", "Together these used 6.7 vCPU-minutes.", "Of these, the runs added for a study of the band edges with spin–orbit coupling (methods run: r²SCAN+SOC) used 2.9 vCPU-minutes.", "A calculation may also rest on runs that weren't added for it."]}}